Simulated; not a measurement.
{"formula": "C16H11ClOSe", "space_group": "P-1", "property": "band gap", "method": {"name": "HSE06, without phonons or spin–orbit coupling, but for the values that name the coupling", "program": "dft", "known_error": ""}, "notes": ["Coordinates of k are in the reciprocal axes of the conventional cell."], "structure": {"cell": {"a": 7.537, "b": 9.158, "c": 9.809, "alpha": 84.48, "beta": 73.27, "gamma": 82.97}, "sites": [["C", "2i", 0.0485, 0.2839, 0.4293], ["C", "2i", 0.0742, 0.8991, 0.6704], ["C", "2i", 0.0946, 0.0135, 0.3072], ["C", "2i", 0.0949, 0.7638, 0.6115], ["C", "2i", 0.1781, 0.2931, 0.8847], ["C", "2i", 0.1903, 0.3418, 1.0094], ["C", "2i", 0.2179, 0.1973, 0.4077], ["C", "2i", 0.2183, 0.385, 0.758], ["C", "2i", 0.2386, 0.0637, 0.3462], ["C", "2i", 0.2438, 0.4836, 0.0135], ["C", "2i", 0.2618, 0.534, 0.1399], ["C", "2i", 0.2688, 0.523, 0.7606], ["C", "2i", 0.2848, 0.578, 0.8858], ["C", "2i", 0.3158, 0.6712, 0.1418], ["C", "2i", 0.3407, 0.7186, 0.8911], ["C", "2i", 0.355, 0.7647, 0.0164], ["H", "2i", 0.0301, 0.3884, 0.4773], ["H", "2i", 0.113, 0.9074, 0.2622], ["H", "2i", 0.1355, 0.1844, 0.8834], ["H", "2i", 0.1596, 0.2717, 0.1072], ["H", "2i", 0.1885, 0.9387, 0.6979], ["H", "2i", 0.2093, 0.3487, 0.6583], ["H", "2i", 0.2356, 0.462, 0.2363], ["H", "2i", 0.3314, 0.2347, 0.4377], ["H", "2i", 0.3338, 0.704, 0.2397], ["H", "2i", 0.3777, 0.79, 0.7945], ["H", "2i", 0.4013, 0.8721, 0.0178], ["O", "2i", 0.3098, 0.5241, 0.4658], ["Se", "2i", 0.3328, 0.64, 0.5786], ["Cl", "2i", 0.4498, 0.9536, 0.3199]], "relaxed_in": "r²SCAN+rVV10", "starting_structure": "a measured one from the Crystallography Open Database"}, "values": {"band_gap_eV": 3.67, "gap_type": "indirect", "valence_top_at": "zone-boundary point k = (0.5, 0, 0)", "conduction_bottom_at": "Γ", "least_direct_gap_eV": 3.75, "least_direct_gap_at": "Γ", "band_gap_with_spin_orbit_eV": 3.67}, "ground_state": {"method": "r²SCAN+rVV10", "program": "dft", "energy_above_hull_meV_per_atom": 254, "band_gap_eV": 3.02, "magnetic_order": "none"}, "notes_on_the_results": {"notes": ["Spin–orbit coupling doesn't change the gap in r²SCAN on this structure, and so is taken not to change HSE06's.", "The remaining notes are on the crystal's structure and ground state.", "Its volume ends 6% smaller than in the measured structure from which it began. The calculation leaves out thermal and zero-point expansion."]}, "run_times": {"this_property": ["HSE06 single point with band energies (60 atoms, 12 k-points, bands at 7 k-points): 43 s on 32 vCPUs (Intel Xeon).", "r²SCAN single point, 2 runs (60 atoms): 16 s (18 k-points) and 34 s (60 k-points) on 16 vCPUs (Intel Xeon).", "r²SCAN single point with band energies, 2 runs (60 atoms, 18 k-points): 26 s (bands at 51 k-points) and 54 s (bands at 94 k-points) on 16 vCPUs (Intel Xeon).", "r²SCAN+SOC single point with band energies (60 atoms, 18 k-points, with a search for the band edges over many further k-points): 69 s on 16 vCPUs (Intel Xeon).", "Together these used 76 vCPU-minutes.", "Of these, the runs added for a study of the band edges with spin–orbit coupling (methods run: r²SCAN, r²SCAN+SOC) used 53 vCPU-minutes.", "A calculation may also rest on runs that weren't added for it."]}}